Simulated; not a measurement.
{"material": "amorphous Si₂₄As₂₂Te₅₄", "family": "selector and phase-change alloys", "design": {"base": "Te", "second": "Si", "second_percent": 24, "third": "As", "third_percent": 22, "fourth": null, "fourth_percent": 0}, "nominal_atomic_percent": {"As": 22.0, "Si": 24.0, "Te": 54.0}, "method": "One cell of this glass, which learned potentials quenched from the melt and DFT then relaxed. One cell's values scatter about the glass's. The melts were cooled under a load, which was chosen to bring six trial glasses near their measured densities. So fast a quench leaves more disorder than a real glass has, and the composition may really crystallise or unmix. VASP then calculated the cells in r²SCAN+rVV10 at one k-point, without spin. A cell counts as relaxed if no force is over 0.15 eV/Å. A learned potential proposes how the ions follow a strain or a field, and directions in which it slides are pinned. That can leave one cell's modulus a fifth too high. The moduli are Voigt's averages, an upper bound. Neighbours are counted within 0.4 Å of the sum of their covalent radii but not across four-membered rings, and their means are over the atoms. The mean bond length averages each kind of bond's median. The formation energy is from the elements' crystals and molecules, whose runs had their own cutoff and k-meshes, with no correction. The electrons' responses are plain r²SCAN's. The spectrum is of independent electrons on a finer mesh, with the empty bands raised by HSE06's shift. Tauc's line is fitted where α is 100,000 to 400,000 per cm. The index is at 1550 nm, from that spectrum alone. The index leaves out the defects' absorption, below the Tauc gap or under 0.25 eV in r²SCAN. A nearly gapless cell's index can be a fifth from the others'.", "check_against_measurements": {"summary": "Against measurements on chalcogenide films and glasses, this method's mean error, and its root-mean-square error in a change, were: density 3% low and 4% (32 cases, and 1 with no value); Young's modulus 14% low and 20% (32 cases); index 7% high and 11% (18 cases); dielectric constant κ 4% high and 24% (8 cases, and 2 with no value); Tauc gap 22% low and 29% (27 cases). Over amorphous materials of all sorts, they were 1% high and 2% for 50 bond lengths, and 1% high and 13% for 53 coordination numbers. Between like materials the Tauc gap did no better than predicting no change. There were too few cases to judge dielectric constant κ. No formation energy or thermal conductivity was compared.", "properties": {"density": {"bar": "met", "least_change_taken_as_resolved": "10%"}, "Young's modulus": {"bar": "missed, with an error in a change of 20%, against a bar of 13% and 44% for predicting no change", "least_change_taken_as_resolved": "22%"}, "refractive index": {"bar": "missed, with an error in a change of 11%, against a bar of 3.5% and 22% for predicting no change", "least_change_taken_as_resolved": "13%"}, "mean bond length": {"bar": "missed, with an error in a change of 2.7% among films, against a bar of 2% and 22% for predicting no change", "least_change_taken_as_resolved": "4%"}, "mean coordination number": {"bar": "missed, with an error in a change of 13% (15% among films), against a bar of 10% and 69% for predicting no change", "least_change_taken_as_resolved": "17%"}}, "failed": {"Tauc gap, between like materials": "an error in a change of 29%, against a bar of 9% and 24% for predicting no change"}}, "atoms_in_the_cell": {"As": 22, "Si": 24, "Te": 54}, "density_g_per_cm3": 4.733, "youngs_modulus_gpa": 21.694, "mean_coordination": 2.74, "mean_bond_length_angstrom": 2.552, "formation_energy_ev_per_atom": 0.049, "bulk_modulus_gpa": 17.649, "shear_modulus_gpa": 8.375, "failures": [], "structure_from_the_learned_potential": {"cubic_cell_side_angstrom": 14.774, "positions_angstrom": {"As": [[13.994, 1.574, 13.394], [5.49, 6.349, 13.174], [9.18, 11.588, 11.276], [3.342, 8.03, 5.808], [3.576, 1.956, 12.591], [5.079, 5.199, 7.926], [5.43, 3.666, 9.928], [0.708, 4.992, 13.909], [6.113, 14.68, 5.739], [2.519, 9.956, 9.371], [0.622, 9.785, 1.557], [6.077, 6.826, 3.563], [11.571, 1.427, 1.527], [0.272, 4.195, 5.687], [9.389, 9.752, 12.891], [3.054, 9.639, 3.849], [7.054, 1.019, 11.87], [5.261, 9.359, 6.742], [0.143, 9.61, 10.073], [0.198, 13.36, 8.04], [10.75, 2.722, 14.342], [1.6, 0.823, 13.692]], "Si": [[1.516, 13.942, 11.958], [1.009, 4.177, 3.454], [4.547, 10.959, 5.146], [8.487, 2.543, 0.363], [10.924, 9.195, 9.417], [13.633, 4.785, 0.61], [3.89, 2.811, 5.228], [13.337, 2.596, 5.537], [1.709, 8.801, 7.397], [6.949, 2.891, 13.371], [14.16, 11.152, 8.444], [6.797, 7.994, 5.538], [10.358, 1.729, 7.448], [4.66, 8.49, 2.545], [9.322, 1.023, 11.027], [0.862, 11.969, 0.618], [1.274, 11.901, 13.114], [13.643, 2.47, 0.878], [4.604, 13.707, 7.309], [8.029, 14.209, 13.383], [7.56, 7.839, 1.987], [11.981, 11.417, 1.63], [10.377, 2.52, 3.388], [1.776, 8.703, 14.498]], "Te": [[7.954, 11.417, 6.99], [5.856, 8.356, 11.509], [9.014, 9.182, 5.101], [11.254, 5.329, 0.028], [4.771, 3.17, 14.605], [9.396, 3.878, 8.441], [3.717, 0.663, 8.881], [3.445, 7.584, 10.152], [9.809, 11.346, 0.343], [1.008, 2.023, 2.135], [12.953, 9.224, 0.843], [6.38, 10.037, 1.519], [5.93, 12.263, 8.879], [9.708, 0.8, 5.173], [13.903, 0.38, 4.377], [6.577, 12.41, 4.395], [12.831, 2.056, 7.941], [7.361, 6.531, 7.527], [12.852, 13.48, 6.308], [8.262, 3.677, 2.588], [6.037, 3.235, 6.431], [1.106, 6.436, 8.263], [4.261, 13.719, 14.283], [13.994, 10.778, 12.24], [14.251, 3.759, 11.969], [3.907, 13.635, 11.071], [6.952, 11.995, 12.759], [14.387, 14.498, 10.363], [3.448, 4.691, 3.623], [10.579, 3.198, 10.864], [7.86, 0.172, 1.006], [10.482, 14.263, 12.704], [11.449, 7.531, 7.599], [7.189, 4.847, 11.658], [1.944, 2.541, 6.833], [9.891, 7.682, 2.841], [2.93, 12.846, 1.78], [11.093, 11.919, 3.852], [11.294, 8.229, 11.714], [8.421, 9.707, 9.429], [13.233, 6.087, 9.131], [9.265, 14.649, 8.775], [2.78, 12.437, 6.143], [14.514, 6.154, 2.54], [3.423, 7.07, 0.809], [3.186, 10.264, 13.114], [14.549, 9.919, 6.258], [11.646, 4.263, 4.619], [7.746, 6.519, 14.607], [13.549, 13.315, 0.876], [0.163, 7.398, 13.032], [3.035, 4.034, 10.985], [11.716, 11.534, 8.963], [4.502, 0.789, 3.875]]}}, "structure_relaxed_by_dft": {"cubic_cell_side_angstrom": 14.785, "positions_angstrom": {"As": [[14.008, 1.602, 13.404], [5.519, 6.417, 13.184], [9.074, 11.54, 11.263], [3.384, 7.998, 5.903], [3.612, 1.887, 12.66], [5.057, 5.136, 7.919], [5.483, 3.619, 9.93], [0.78, 5.012, 13.908], [6.147, 14.694, 5.682], [2.555, 9.952, 9.447], [0.632, 9.815, 1.531], [6.052, 6.805, 3.55], [11.589, 1.425, 1.52], [0.25, 4.269, 5.693], [9.311, 9.712, 12.875], [3.036, 9.603, 3.951], [7.005, 1.04, 11.848], [5.304, 9.369, 6.8], [0.169, 9.629, 10.089], [0.217, 13.405, 8.048], [10.787, 2.67, 14.325], [1.621, 0.787, 13.769]], "Si": [[1.518, 13.956, 11.952], [1.002, 4.199, 3.462], [4.556, 10.956, 5.192], [8.52, 2.527, 0.314], [10.972, 9.172, 9.455], [13.695, 4.809, 0.588], [3.865, 2.816, 5.191], [13.345, 2.631, 5.546], [1.74, 8.757, 7.488], [6.978, 2.902, 13.359], [14.198, 11.194, 8.481], [6.766, 7.998, 5.52], [10.339, 1.809, 7.434], [4.638, 8.5, 2.583], [9.276, 1.044, 11.007], [0.855, 11.98, 0.574], [1.32, 11.91, 13.094], [13.66, 2.495, 0.874], [4.653, 13.72, 7.288], [7.956, 14.218, 13.354], [7.541, 7.825, 1.995], [11.933, 11.453, 1.59], [10.407, 2.56, 3.358], [1.788, 8.744, 14.48]], "Te": [[8.006, 11.454, 6.995], [5.901, 8.385, 11.45], [9.016, 9.147, 5.113], [11.321, 5.31, 14.704], [4.808, 3.207, 14.625], [9.299, 3.899, 8.494], [3.767, 0.693, 8.848], [3.476, 7.541, 10.174], [9.754, 11.297, 0.316], [1.023, 2.052, 2.122], [12.95, 9.244, 0.905], [6.379, 10.035, 1.548], [6.03, 12.3, 8.862], [9.731, 0.855, 5.157], [14.004, 0.407, 4.448], [6.576, 12.408, 4.378], [12.795, 2.182, 7.951], [7.336, 6.484, 7.489], [12.946, 13.459, 6.323], [8.263, 3.667, 2.539], [6.029, 3.184, 6.396], [1.12, 6.381, 8.341], [4.226, 13.751, 14.33], [14.041, 10.723, 12.309], [14.305, 3.778, 11.977], [3.9, 13.716, 11.024], [6.859, 12.002, 12.778], [14.402, 14.572, 10.393], [3.456, 4.698, 3.575], [10.582, 3.204, 10.85], [7.81, 0.181, 0.964], [10.396, 14.22, 12.647], [11.479, 7.371, 7.751], [7.207, 4.887, 11.669], [1.958, 2.674, 6.85], [9.872, 7.638, 2.889], [2.922, 12.807, 1.804], [10.901, 12.097, 3.701], [11.255, 8.2, 11.772], [8.438, 9.657, 9.367], [13.31, 6.202, 9.436], [9.278, 14.694, 8.737], [2.789, 12.421, 6.225], [14.528, 6.183, 2.539], [3.425, 7.101, 0.789], [3.25, 10.291, 13.115], [14.59, 9.881, 6.331], [11.652, 4.313, 4.601], [7.767, 6.506, 14.612], [13.527, 13.314, 0.803], [0.152, 7.419, 13.045], [3.047, 3.896, 10.938], [11.734, 11.523, 8.978], [4.435, 0.747, 3.877]]}}, "run_times": ["melt and quench on a learned NEP in LAMMPS, and an anneal on PET-MAD-S 1.6, 6 runs (100 atoms): 991 to 1,262 s each on 4 vCPUs (AMD EPYC).", "r²SCAN+rVV10 relaxation in VASP, 6 runs (100 atoms): 634 to 1,842 s each on 16 vCPUs (AMD EPYC).", "r²SCAN response to a field in VASP, 3 runs (100 atoms): 1,177 to 5,207 s each on 16 vCPUs (AMD EPYC, Intel Xeon).", "r²SCAN+rVV10 force constants in VASP, 2 runs (100 atoms): 538 to 697 s each on 16 vCPUs (AMD EPYC, Intel Xeon).", "r²SCAN+rVV10 elastic constants in VASP, 6 runs (100 atoms): 813 to 2,909 s each on 16 vCPUs (AMD EPYC, Intel Xeon).", "HSE06 levels in VASP, 4 runs (100 atoms): 170 to 227 s each on 16 vCPUs (AMD EPYC).", "r²SCAN optical spectrum in VASP, 4 runs (100 atoms): 537 to 942 s each on 16 vCPUs (AMD EPYC, Intel Xeon).", "r²SCAN response to a field in VASP, with no result: 6,885 s on 16 vCPUs (AMD EPYC)."]}